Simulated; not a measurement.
{"formula": "KGdSiS4", "space_group": "P2_1", "property": "altermagnetism and spin splitting", "method": {"name": "r²SCAN+rVV10", "program": "dft", "known_error": "Its classing of a given order agreed with a second analysis for all 137 antiferromagnets in our tests, and r²SCAN overstated the largest splitting by 40% in the one metal that we set against photoemission (Yang et al., arXiv:2405.12575)."}, "notes": ["These values belong to the calculated collinear order, which may well not be the real one, and another order would have others.", "The remaining notes are on the crystal's structure and ground state.", "The gap in r²SCAN+rVV10 is typically 20 to 30% too narrow, by our tests.", "r²SCAN+rVV10 can choose the wrong magnetic order, or give one to a crystal that really has none."], "caution": "Some of these results are doubtful; see the notes after them.", "values": {"is_altermagnet": true, "largest_spin_moment_within_a_sphere_μB": 6.98, "wave_type": "d", "mean_splitting_in_the_top_1_eV_of_filled_states_eV": 0.01, "mean_splitting_in_the_bottom_1_eV_of_empty_states_eV": 0.004, "largest_splitting_in_those_filled_states_eV": 0.041, "is_clearly_below_other_sorts_of_order": false, "best_other_order_less_best_altermagnet_meV_per_magnetic_atom": 0.0}, "structure": {"cell": {"a": 6.402, "b": 6.585, "c": 8.503, "beta": 107.82}, "sites": [["K", "2a", 0.2299, 0, 0.4348], ["Gd", "2a", 0.2703, 0.9824, 0.949], ["Si", "2a", 0.2821, 0.5166, 0.1803], ["S", "2a", 0.0864, 0.5159, 0.3377], ["S", "2a", 0.0847, 0.5641, 0.932], ["S", "2a", 0.48, 0.2513, 0.2099], ["S", "2a", 0.4791, 0.2516, 0.773]], "relaxed_in": "r²SCAN+rVV10", "starting_structure": "a calculated one from the Open Quantum Materials Database"}, "ground_state": {"method": "r²SCAN+rVV10", "program": "dft", "energy_above_hull_meV_per_atom": 0, "magnetic_order": "antiferromagnetic", "kind_of_order_is_decided_in_this_method": false}, "notes_on_the_results": {"notes": ["In the calculated order, spins are opposed in all of the Gd–Gd pairs at 4.32 Å and in all at 5.04 Å. The real crystal's pattern can be another.", "It is an altermagnet, of d-wave type. No translation or inversion takes one spin's atoms to the other's, but a twofold screw rotation does. So the two spins' bands are split, with a sign that changes across two surfaces through Γ. Of the orders that were searched, the best that isn't an altermagnet lies within 0.5 meV per Gd of it, which is too close to rank. That compares the best order of each sort on the structure and k-points of the search's rougher runs, and so leaves out what each gains by relaxing. An order that alternates from cell to cell is no altermagnet. For each of the 7 distinct ways to double the cell, the one that is most like this order was also run, with no atom moved from this order's own relaxed structure. The lowest of those, which alternates across the (001) planes, lies within 0.5 meV per Gd of it, which is too close to rank. The energy that is given for the best other order counts the lowest of the doubled cells too.", "The splittings leave out spin–orbit coupling, and are between each band and the same band of the other spin at its k-point. A mean splitting is over a mesh of 251 k-points that is skewed to keep off the planes where symmetry allows no splitting. The largest splitting found in the top 1 eV of the filled states is 0.041 eV, between −0.22 and −0.18 eV from the valence top, at a point near k = (0.25, 0.25, −0.25). Bands are paired in order of energy, which understates a splitting where they cross. Here k is in the reciprocal axes of the conventional cell.", "The remaining notes are on the crystal's structure and ground state.", "The magnetic order is undecided, since the lowest states are too close to rank with confidence."]}, "run_times": {"this_property": ["r²SCAN+rVV10 single point with band energies (14 atoms, 120 k-points, bands at 125 k-points, spin-polarised): 53 s on 16 vCPUs (Intel Xeon).", "r²SCAN+rVV10 single point, 8 runs (spin-polarised): from 28 s to 56 s (both of those: 28 atoms, 48 k-points) on 16 vCPUs (Intel Xeon), summing to 5.5 min.", "Together these used 1.7 vCPU-hours."]}}